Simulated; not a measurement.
{"formula": "SrCdCoF6", "space_group": "P-31c", "property": "band gap", "method": {"name": "HSE06, without phonons or spin–orbit coupling", "program": "dft", "known_error": "In our tests on 44 magnetic insulators of 3d metals, HSE06 missed the measured gap, mostly an edge of absorption, by 0.7 eV on average, and was usually too wide."}, "notes": ["The least direct gap is taken within one spin.", "Excitations within a partly filled d shell can absorb light far below this gap.", "The remaining notes are on the crystal's structure and ground state.", "r²SCAN+U can choose the wrong magnetic order, or give one to a crystal that really has none."], "caution": "The crystal's structure or ground state is in some doubt; see the notes after the results.", "structure": {"cell": {"a": 5.61, "c": 10.178}, "sites": [["Sr", "2b", 0, 0, 0], ["Cd", "2c", "1/3", "2/3", 0.25], ["Co", "2d", "2/3", "1/3", 0.25], ["F", "12i", 0.0243, 0.3645, 0.6398]], "relaxed_in": "r²SCAN+U (U = 2.3 eV on Co)", "starting_structure": "a calculated one from the Alexandria database"}, "values": {"band_gap_eV": 4.32, "gap_type": "between opposite spins", "valence_top_at": "M", "conduction_bottom_at": "Γ", "least_direct_gap_eV": 4.38, "least_direct_gap_at": "Γ", "sizes_of_the_largest_moments_within_atomic_spheres_μB": {"Co": 2.66}}, "ground_state": {"method": "r²SCAN+U", "program": "dft", "energy_above_hull_meV_per_atom": 54, "band_gap_eV": 3.44, "magnetic_order": "ferromagnetic", "kind_of_order_is_decided_in_this_method": false}, "notes_on_the_results": {"notes": ["The valence top is in the minority spin, and the conduction bottom in the other.", "The remaining notes are on the crystal's structure and ground state.", "The magnetic order is undecided, since the lowest states are too close to rank with confidence."]}, "run_times": {"this_property": ["HSE06 single point (18 atoms, 32 k-points, spin-polarised): 38 s on 16 vCPUs (Intel Xeon)."]}}